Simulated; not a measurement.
{"formula": "Ba(PF6)2", "space_group": "P-4m2", "property": "Bader charges", "method": {"name": "r²SCAN+rVV10, with Bader's analysis of the density", "program": "our DFT code", "known_error": "In our tests on over 100 crystals, our DFT code's and VASP's mean charges of an element differed by 0.01 e in the median, and by about 0.3 e at most, in perchlorates, where our DFT code's match a calculation with all the electrons."}, "notes": ["A Bader charge is not an oxidation state: in a salt it's usually smaller, and in an alloy it also counts how the atoms share the space.", "Our own script averages the atoms' charges, and gives any maximum of the density on a bond between two like atoms of a non-metal or metalloid to those atoms.", "The remaining notes are on the crystal's structure and ground state.", "The gap of a halide in r²SCAN+rVV10 is typically 25 to 35% too narrow, by our tests."], "caution": "The crystal's structure or ground state is in some doubt; see the notes after the results.", "values": {"mean_charges_e": {"Ba": 1.79, "P": 3.99, "F": -0.81}, "mean_basin_volumes_Å3": {"Ba": 23.9, "P": 2.2, "F": 14.5}}, "structure": {"cell": {"a": 5.858, "c": 6.434}, "sites": [["Ba", "1a", 0, 0, 0], ["P", "2g", 0, 0.5, 0.2886], ["F", "2g", 0, 0.5, 0.0287], ["F", "2g", 0, 0.5, 0.5317], ["F", "8l", 0.1943, 0.3035, 0.278]], "relaxed_in": "r²SCAN+rVV10", "starting_structure": "a calculated one, made by putting other elements into a structure from the Materials Project or the Crystallography Open Database and relaxing it with the learned potential PET-OMat"}, "ground_state": {"method": "r²SCAN+rVV10", "program": "our DFT code", "energy_above_hull_meV_per_atom": 17, "magnetic_order": "none"}, "notes_on_the_results": {"notes": ["The basins leave out 9% of the cell, where the density is under 0.001 electrons per bohr³.", "The remaining notes are on the crystal's structure and ground state.", "The crystal's relaxation moved far from the starting structure.", "The crystal lies 17 meV per atom above another structure of this formula, one built by analogy with a form of BaSb₂F₁₂, in space group P1."]}, "run_times": {"this_property": ["Our DFT code, r²SCAN+rVV10 single point with Bader charges (15 atoms, 192 k-points): 41 s on 4 vCPUs (AMD EPYC)."]}}